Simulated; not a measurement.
{"formula": "Ca2LaNi3Pt6", "space_group": "R-3m", "property": "plasma frequency and Fermi velocity", "method": {"name": "r²SCAN", "program": "The DFT code and BoltzTraP2 26.3.1", "known_error": "In our tests on 28 metals, its plasma frequencies missed the measured ones by 13% in the median and were mostly too high, most of all in the magnets Fe and FeSn, at 1.7 and 2.6 times the measured."}, "notes": ["BoltzTraP2 interpolated the bands from 290 irreducible k-points. The sums over the Fermi surface are at 300 K, without spin–orbit coupling. The plasma frequency is Drude's, unscreened. All electrons are taken to have one mean free path λ, which isn't calculated. Correlations that make electrons heavier are left out.", "These are the figures of the magnetic order that is given, and can change much with that order.", "The remaining notes are on the crystal's structure and ground state.", "r²SCAN can give a metal moments that are too large, or that the real one lacks, and can choose the wrong order."], "values": {"plasma_frequency_eV": 3.22, "rms_fermi_velocity_1e5_m_per_s": 3.51, "resistivity_times_mean_free_path_1e-16_ohm_m2": 17.7, "lowest_plasma_frequency_eV": 2.41, "highest_plasma_frequency_eV": 3.56, "resistivity_times_mean_free_path_along_best_axis_1e-16_ohm_m2": 15.1, "resistivity_times_mean_free_path_along_worst_axis_1e-16_ohm_m2": 26.4, "spin_polarisation_of_current_percent": -5}, "structure": {"cell": {"a": 5.383, "c": 24.789}, "sites": [["Ca", "6c", 0, 0, 0.1429], ["La", "3a", 0, 0, 0], ["Ni", "3b", 0, 0, 0.5], ["Ni", "6c", 0, 0, 0.3328], ["Pt", "18h", 0.1667, 0.8333, 0.251]], "relaxed_in": "r²SCAN", "starting_structure": "a calculated one from the Open Quantum Materials Database"}, "ground_state": {"method": "r²SCAN", "program": "dft", "energy_above_hull_meV_per_atom": 30, "magnetic_order": "ferromagnetic"}, "notes_on_the_results": {"notes": ["The plasma frequency is 3.56 eV in the ab plane and 2.41 along c, with a root mean square of 3.22.", "The resistivity times λ is 15.1 × 10⁻¹⁶ Ω m² in the ab plane and 26.4 along c, with a harmonic mean of 17.7.", "The mean plasma frequency is 2.22 eV for the majority spin and 2.34 eV for the minority spin, which add in squares. In these sums the two spins have 0.23 and 0.33 states per eV and atom, with root-mean-square velocities of 3.74 and 3.33 × 10⁵ m/s. With one relaxation time, the current's spin polarisation is 5%, in favour of the minority spin."]}, "run_times": {"this_property": ["r²SCAN single point with band energies, 5 runs (12 atoms, 500 k-points, spin-polarised): from 30 s (bands at 48 k-points) to 59 s (bands at 320 k-points) on 16 vCPUs, summing to 3.7 min.", "BoltzTraP2, band interpolation and Boltzmann transport, 3 runs (12 atoms): from 4 s (18 bands, 48 irreducible k-points) to 7 s (18 bands, 290 irreducible k-points) on 4 vCPUs (AMD EPYC), summing to 16 s.", "Together these used 61 vCPU-minutes."]}}